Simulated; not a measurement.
{"formula": "Sr2IrO4", "space_group": "I4/mmm", "property": "relaxed structure and formation energy", "method": {"name": "r²SCAN", "program": "Our DFT code, and our DFT code for spin–orbit coupling, in r²SCAN's locally collinear form", "known_error": "On oxides and halides in our tests, it missed measured formation enthalpies by 0.07 eV per atom and volumes by 1% on average."}, "notes": ["A learned potential took the relaxation's first steps, and DFT finished it. No distortion of lower symmetry was looked for, except any that an order of spins or orbitals brings, so the crystal may be unstable against one.", "The values with spin–orbit coupling rest on a further run, with no atom moved and the spins started along c. All the others leave it out. In our tests on six compounds, our DFT code and VASP differed by 0.01 eV per atom on average in the coupling's effect on the formation energy.", "The hull is built from a list of measured and predicted phases of these elements, in the same method. Most of those were relaxed by a learned potential and then loosely by DFT, which in a few left the potential's cell as it was.", "In our tests the cohesive energies of 22 transition metals missed by 0.4 eV per atom on average, and a compound carries its elements' errors in proportion.", "The states at the Fermi level are averaged over about 0.1 eV.", "A label such as O1 counts that element's sites, in the structure's order.", "The formation energy is relative to fcc Sr (ferromagnetic in r²SCAN, unlike the real metal; the moments lower it by about 8 meV per atom), fcc Ir and O₂ molecules.", "A real form can lie above another if it is made at high pressure or temperature. DFT can also misrank two forms, as r²SCAN puts rutile above anatase, and hcp Co above bcc.", "Without a U, r²SCAN can turn an insulating oxide or halide with moments into a metal.", "The magnetic orders were compared without spin–orbit coupling, which is strong on Ir, and can change which is lowest.", "r²SCAN can give a metal moments that are too large, or that the real one lacks, and can choose the wrong order."], "caution": "Some of these results are doubtful; see the notes after them.", "structure": {"cell": {"a": 3.911, "c": 12.667}, "sites": [["Sr", "4e", 0, 0, 0.3538], ["Ir", "2a", 0, 0, 0], ["O", "4c", 0, 0.5, 0], ["O", "4e", 0, 0, 0.1626]], "relaxed_in": "r²SCAN", "before_relaxation": {"source": "a calculated one from the Materials Project", "space_group": "I4/mmm", "cell": {"a": 3.916, "c": 12.64}, "sites": [["Sr", "4e", 0, 0, 0.3541], ["Ir", "2a", 0, 0, 0], ["O", "4c", 0, 0.5, 0], ["O", "4e", 0, 0, 0.1626]]}}, "values": {"formation_energy_eV_per_atom": -2.172, "energy_above_hull_meV_per_atom": 26, "cohesive_energy_eV_per_atom": 5.33, "band_gap_eV": 0.0, "states_at_fermi_level_per_eV_per_atom": 0.3, "unenhanced_sommerfeld_coefficient_mJ_per_K2_per_mol_of_atoms": 0.71, "density_g_per_cm3": 7.4, "volume_Å3_per_atom": 13.84, "magnetic_order": "ferromagnetic", "kind_of_order_is_decided_in_this_method": false, "net_moment_μB_per_formula_unit": 0.91, "formation_energy_with_spin_orbit_eV_per_atom": -2.197, "band_gap_with_spin_orbit_eV": 0.0, "states_at_fermi_level_with_spin_orbit_per_eV_per_atom": 0.35, "dimensions_of_bonding": 3, "is_polar": false, "nearest_neighbours_Å": {"Ir–O": 1.96, "Sr–O": 2.42}, "neighbours": {"Sr": "9 O (1 at 2.42, 4 at 2.69 and 4 at 2.77 Å)", "Ir": "6 O (4 at 1.96 and 2 at 2.06 Å) [IrO₆ octahedron]", "O1": "2 Ir at 1.96 Å (180° apart) and 4 Sr at 2.69 Å", "O2": "1 Ir at 2.06 Å and 5 Sr (1 at 2.42 and 4 at 2.77 Å)"}, "shortest_distances_of_other_pairs_Å": {"Sr–Ir": 3.33, "Sr–Sr": 3.7, "Ir–Ir": 3.91}, "lowest_mixture_of_other_formulas": [{"formula": "Sr7Ir4O15", "space_group": "P2_1", "share_of_atoms": 0.825, "formation_energy_eV_per_atom": -2.135, "structure_is_by_analogy": true}, {"formula": "Sr4IrO6", "space_group": "R-3c", "share_of_atoms": 0.175, "formation_energy_eV_per_atom": -2.502, "structure_is_from": "the Materials Project"}], "energy_above_that_mixture_meV_per_atom": 26}, "measured": ["Measured on Sr2IrO4 (I41/acd): Sommerfeld coefficient 1 mJ/(K²·mol of atoms) (single crystal, fit of C(T) over 10-50 K, specific heat).", "Measured on Sr2IrO4 (I41/acd): band gap 0.62 eV (approximate value).", "Measured on Sr2IrO4 (K2NiF4-type layered perovskite, I41/acd): band gap 0.41 eV (single crystal, 10 K, reflectance spectroscopy with Kramers-Kronig analysis).", "Measured on Sr2IrO4 (I41/acd): band gap 0.62 eV (charge gap).", "Measured on Sr2IrO4 (I41/acd): saturation moment per atom 0.02 μB (weak ferromagnetic net moment from canted spins).", "Measured on Sr2IrO4 (K2NiF4 type): saturation moment per atom 0.02 μB (in a saturating field, weak ferromagnetism of canted antiferromagnet, isothermal magnetisation).", "Measured on Sr2IrO4 (I41/acd): volume 13.89 Å³/atom (diffraction)."], "notes_on_the_results": {"notes": ["Another structure of this formula, a measured one (COD 1521812) in space group I4_1/acd, lies 19 meV per atom below the crystal. That structure has a formation energy of −2.192 eV per atom and 13.9 Å³ per atom, and is listed with 28 atoms in its primitive cell. On its own mesh of k-points, that structure's gap is zero in r²SCAN (a full calculation may find another magnetic order, and a gap that differs by about 1 eV).", "The relaxed crystal is itself among the listed phases, one from the Materials Project, and the Materials Project or the COD lists a sample in its space group.", "The magnetic order is undecided, since the lowest states are too close to rank with confidence.", "Its electrons could fill whole bands, but these overlap the next by at least 1.68 eV.", "Spin–orbit coupling takes its largest spin moment from 0.42 to 0.18 μB.", "The run with the coupling was started afresh, and also from larger moments. The starts ended within 0.1 meV per atom of each other, and the first is given.", "With spin–orbit coupling, Ir's spin density can point many ways within each atom, and r²SCAN has no unique form for that. The run with it takes the locally collinear form, which follows the spin's direction at each point. The gap and Ir's spin can depend strongly on that choice, and on the code. The projected form, which is our DFT code's default and takes only the spin along one axis, tends to give narrower gaps, and the multicollinear form wider ones. None is known to be the most accurate. We haven't tested this form's energies or densities of states against another code."]}, "run_times": {"relaxation_and_ground_state": ["Our DFT code, r²SCAN single point, 7 runs: from 7 s (7 atoms, 100 k-points, spin-polarised) to 62 s (14 atoms, 144 k-points, spin-polarised, light settings) on 4 vCPUs, summing to 2.5 min.", "Our DFT code, r²SCAN single point, 3 runs (spin-polarised): from 8 s (14 atoms, 144 k-points, light settings) to 24 s (28 atoms, 144 k-points, light settings) on 16 vCPUs (AMD EPYC), summing to 45 s.", "Our DFT code, r²SCAN relaxation (7 atoms, 400 k-points, spin-polarised, 7 steps): 15 s on 16 vCPUs (AMD EPYC).", "Our DFT code, r²SCAN single point with band energies (7 atoms, 972 k-points, bands at 210 k-points, spin-polarised): 8 s on 16 vCPUs (AMD EPYC).", "Our DFT code, r²SCAN single point (7 atoms, 243 k-points, with the density of states on a finer mesh, spin-polarised): 54 s on 4 vCPUs (Intel Xeon).", "Our DFT code, r²SCAN+SOC single point, 2 runs (7 atoms, 243 k-points, with the density of states on a finer mesh): 4.3 to 5.1 min each on 4 vCPUs (Intel Xeon).", "Together these used 69 vCPU-minutes."]}}